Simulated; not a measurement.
{"fragment": "CH2OH", "formula": "CH3O", "covered_by": "O*, 12 in the cell, or 8.9 a nm²", "face": "Ru(10-15)", "about": "Part of a network of reactions for the thermal atomic layer deposition of Ru on itself. The slab was cut from the crystal at rev-vdW-DF2's lattice (a = 2.711, c = 4.276 Å), and is 7.2 Å thick, with its lowest 50% of atoms held. It has narrow (0001) terraces, between steps of both close-packed sorts. In rev-vdW-DF2's tests of this slab with Cl, CO and an adatom, a finer k-mesh than the energies' moved an energy of adsorption by up to 0.01 eV (0.6%), a wider cell (where the site was the same) by 0.01 eV (0.6%), and more held layers by 0.13 eV (7.0%), where the percentages are of those energies' mean size.", "method": "Plane-wave PAW DFT in our DFT code. rev-vdW-DF2 made the structures and vibrations, from starts that learned potentials proposed, and r²SCAN+rVV10, optB88-vdW and RPBE are single points on those structures. optB88-vdW is close kin to rev-vdW-DF2, so their agreement shows little. RPBE has no dispersion, so it binds large fragments too weakly, to the slab and to each other. A star marks what is adsorbed. Energies are electronic, with no zero-point energy unless they say so. PET-MAD ran with D3 dispersion. The slab is Ru80, with its lowest 40 atoms held, in a cell of 1.35 nm² by 22.5 Å, with a dipole correction. Its k-mesh is 2×2 shifted for structures and 3×3 for energies, which are extrapolated from a Gaussian smearing of 0.2 eV. Each energy had a search for lower electronic states. rev-vdW-DF2's also tested for a magnet, and the other methods have spin only where it found one. In a bond or a structure the slab's atoms are marked (s) and the layer's (l), and z is from the slab's highest atom under the layer alone. Atoms count as bonded within 1.22 times the sum of their covalent radii plus 0.1 Å, and hollows of different stacking aren't told apart. Wavenumbers are with the slab held still, so by the reduced mass the stretch of a bond to one of its atoms is too low, by up to about half where that atom is much the lighter. The layer is held still too, so the stretch of a heavy atom's bond to one of its light atoms can be several times too low. The layer's copies are spectators, and whatever the equation names is added to them. Every structure has that same count, which stay whole on the slab but are arranged anew, and its energy is taken against the layer alone, as its own search arranged it, which needn't be the lowest way. What is added can squeeze the spectators into the rest of a small cell, which can cost more than on a wide face at this coverage. Only a metal atom that is added, bare or in a complex, may bond to spectators, and not if one of its ligands is their like. Any other bond to one counts as another species, and so as another step. Whether such a layer would form, or last at a process's temperature, isn't tested here.", "the_layer_alone_in_rev-vdW-DF2": {"copies_by_their_bonds": {"O to 3 Ru": 8, "O to 2 Ru": 4}}, "known_errors": ["Against 9 binding energies of H, O and small molecules on Ru, Rh and Ir, derived from measurements, the mean absolute error was 0.33 eV (29% of the mean size) in rev-vdW-DF2, 0.49 (43%) in r²SCAN+rVV10, 0.33 (29%) in optB88-vdW and 0.29 (25%) in RPBE. In rev-vdW-DF2, all of them were too strong. RPBE's error is mostly that of NH₃ and two alkanes, which it binds too weakly or not at all. In rev-vdW-DF2, 7 differences between them of over 0.2 eV (0.61 on average) were 25% off, and 100% had the right sign. So rev-vdW-DF2 missed our pass mark (0.2 eV and 25%, with differences under 50% off and 85% right in sign). Trends between faces are barely tested. No measured case had a halogen, a precursor or a large ligand, or was on Mo or a compound.", "That check is of clean faces. Among spectators only two values were checked, water's binding among O on Ru and CO's barrier to burning among O on Rh (with 0.44 of a layer, against the measured 0.5), and the mean absolute error was 0.18 eV (20% of the mean size) in rev-vdW-DF2, 0.33 (37%) in r²SCAN+rVV10, 0.18 (21%) in optB88-vdW and 0.27 (30%) in RPBE. These are too few for a pass.", "A lower arrangement may exist. A fragment that is no step's reactant has seldom had such a start.", "Of 161 random states and tops on covered faces, a search twice as long from another seed found one lower by over 0.1 eV for 29 (18%), by 1.12 eV at most, and only a higher one for 25. It found one for 1 of the 2 that had none.", "In 14 random cases with no spin in the narrower cells, VASP's r²SCAN+rVV10 gave the saddles' heights over their two ends within 0.008 eV of this program's on average (1.0% of their mean size), and 0.04 eV at worst."], "search": "The learned potential PET-MAD relaxed 64 starts, and then 32 changes to the lowest. Some were set aside, as it bonded to a spectator (11 starts). Another learned potential relaxed the lowest again. DFT relaxed 3 of the proposed structures.", "reaction": "CH4(g) + H2O(g) → CH2OH* + 1.5 H2(g)", "its_energy_eV": {"covered": {"rev-vdW-DF2": 0.77, "r²SCAN+rVV10": 0.75, "optB88-vdW": 0.71, "RPBE": 1.72, "range": "1.01 eV, 102% of their mean size (0.06 eV without RPBE)", "signs": "agree"}, "clean": {"rev-vdW-DF2": 0.36, "r²SCAN+rVV10": 0.32, "optB88-vdW": 0.35, "RPBE": 1.15}}, "rise_from_the_clean_face_eV": {"rev-vdW-DF2": 0.41, "r²SCAN+rVV10": 0.43, "optB88-vdW": 0.37, "RPBE": 0.57, "range": "0.20 eV, 45% of their mean size (0.06 eV without RPBE)", "signs": "agree"}, "in_rev-vdW-DF2": {"bonded": "C to 1 Ru; O to 1 Ru", "bonded_on_the_clean_face": "C to 1 Ru; O to 1 Ru", "bonds_to_the_slab_Å": {"C1–Ru(s)": [2.13], "O4–Ru(s)": [2.33]}, "own_bonds_Å": {"C1–H2": 1.09, "C1–H3": 1.1, "C1–O4": 1.43, "O4–H5": 0.99}, "bader_charge_e": 0.06, "bader_charges_e": {"C1": 0.32, "H2": 0.08, "H3": 0.07, "O4": -1.02, "H5": 0.6}, "work_function_eV": {"the_layer_alone": 6.38, "with_it": 6.13}, "wavenumbers_cm-1": "133 202 217 285 500 671 779 894 1100 1123 1334 1412 2979 3086 3371", "to_the_nearest_spectators_Å": ["H5–O(l) 1.80", "H3–O(l) 2.52", "C1–O(l) 2.57"], "structure_Å": "C1 0.00 0.00 1.73; H2 0.71 0.30 2.50; H3 -0.99 0.46 1.81; O4 -0.10 -1.43 1.73; H5 -0.99 -1.62 1.34; Ru(s) 0.86 0.57 -0.14; Ru(s) 1.14 -2.08 -0.14; O(l) -1.89 -1.08 -0.11; O(l) -2.14 1.64 -0.11; O(l) 2.26 -0.63 0.69"}, "run_times": ["a search for a fragment's layers with the learned potential PET-MAD (112 atoms): 3,385 s on 16 vCPUs (AMD EPYC).", "anneals by molecular dynamics, and relaxations with a learned potential, and not DFT (92 atoms): 122 s on one shared H100.", "relaxations with a learned potential, and not DFT, 2 runs (92 to 97 atoms): 2 s each on one shared H100.", "rev-vdW-DF2 relaxation of a slab in our DFT code, 7 runs (92 to 97 atoms): 61 to 178 s each on 16 vCPUs (AMD EPYC).", "rev-vdW-DF2 single point on a slab in our DFT code, with a search for lower electronic states, 3 runs (92 to 97 atoms): 49 to 625 s each on 16 vCPUs (AMD EPYC, Intel Xeon).", "a search for a fragment's poses with the learned potential PET-MAD (85 atoms): 248 s on 16 vCPUs (Intel Xeon).", "a search for a fragment's poses among spectators with the learned potential PET-MAD (97 atoms): 329 s on 16 vCPUs (AMD EPYC).", "r²SCAN+rVV10 single point on a slab in our DFT code, with a search for lower electronic states, 2 runs (92 to 97 atoms): 301 to 516 s each on 16 vCPUs (AMD EPYC, Intel Xeon).", "optB88-vdW single point on a slab in our DFT code, with a search for lower electronic states, 2 runs (92 to 97 atoms): 70 to 114 s each on 16 vCPUs (AMD EPYC).", "RPBE single point on a slab in our DFT code, with a search for lower electronic states, 2 runs (92 to 97 atoms): 83 to 167 s each on 16 vCPUs (AMD EPYC, Intel Xeon).", "rev-vdW-DF2 force constants of an adsorbate by finite differences in our DFT code (97 atoms): 3,628 s on 16 vCPUs (Intel Xeon)."]}